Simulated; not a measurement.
{"formula": "Zn2CoO4", "space_group": "P4_122", "property": "phonon spectrum", "method": {"name": "harmonic phonons by finite displacements in r²SCAN+U", "program": "The DFT code for the forces and phonopy 4.13 for the interpolation, with our own scripts for the force constants and sums", "known_error": "In our tests of r²SCAN on magnetic insulators, mostly with a U, the highest optical frequency at Γ, without any longitudinal shift, was typically 1% from the measured one and at worst 35% (17 crystals), and the entropy, which lacks the spins' part, up to 22% too low (4)."}, "notes": ["The force constants are from frozen waves at 6 distinct wavevectors, on a superlattice that is at least 11 Å across.", "The LO–TO splitting is from Born charges and ε∞ found by perturbation theory with PBEsol+U, on the crystal as relaxed in PBEsol+U, with a U of 3.32 eV on Co, so the longitudinal modes and the highest frequency are less sure than the rest.", "The sums over the modes are given whether or not the crystal survives to each temperature, and leave out anharmonicity, thermal expansion and the spins' part.", "An instability between the calculated wavevectors could be missed, as could a weak one to a uniform strain.", "The Debye temperature is that of a Debye spectrum with the same mean frequency, and can lie far from the usual one, which rests on the sound waves.", "The dispersion's lines are in the reciprocal axes of the conventional cell, and run from Γ up to the wave that doubles the primitive cell. A point with * is interpolated, which is least sure for the lowest branches, and can make a real mode imaginary. At ζ = 0 the longitudinal modes have their shift for that direction.", "The remaining notes are on the crystal's structure and ground state.", "In our tests on oxides, the gap in r²SCAN with a U missed measured ones by 0.5 eV on average, and was about as often too wide as too narrow.", "r²SCAN+U can choose the wrong magnetic order, or give one to a crystal that really has none."], "structure": {"cell": {"a": 5.862, "c": 8.211}, "sites": [["Zn", "4a", 0, 0.25, 0], ["Zn", "4c", 0.2505, 0.2505, 0.375], ["Co", "4b", 0.5, 0.2574, 0], ["O", "8d", 0.033, 0.2735, 0.7498], ["O", "8d", 0.2718, 0.4824, 0.9813]], "relaxed_in": "r²SCAN+U (U = 2.3 eV on Co)", "starting_structure": "a calculated one from the Alexandria database"}, "values": {"has_imaginary_modes": false, "highest_frequency_cm-1": 681, "optical_frequencies_at_gamma_cm-1": [103, 115, 119, 120, 125, 125, 145, 152, 156, 156, 159, 164, 166, 166, 167, 175, 175, 187, 187, 191, 191, 212, 236, 236, 264, 272, 286, 289, 289, 293, 294, 304, 304, 318, 322, 333, 333, 355, 360, 360, 363, 396, 396, 396, 398, 429, 437, 437, 449, 449, 451, 451, 488, 488, 491, 502, 504, 504, 508, 514, 521, 531, 544, 544, 544, 562, 567, 576, 576, 576, 589, 590, 611, 611, 628, 635, 635, 645, 645, 659, 673], "frequencies_at_zone_boundary_cm-1": {"Z": [72, 72, 72, 72, 119, 119, 119, 119, 137, 137, 143, 143, 160, 160, 162, 162, 165, 165, 169, 169, 187, 187, 190, 190, 219, 219, 265, 265, 270, 270, 291, 291, 294, 294, 317, 317, 320, 320, 335, 335, 346, 346, 373, 373, 390, 390, 410, 410, 425, 425, 447, 447, 459, 459, 466, 466, 484, 484, 497, 497, 514, 514, 520, 520, 527, 527, 557, 557, 568, 568, 572, 572, 598, 598, 600, 600, 610, 610, 648, 648, 648, 648, 673, 673], "X": [79, 83, 95, 99, 106, 119, 126, 129, 141, 143, 150, 152, 157, 160, 163, 165, 166, 173, 180, 180, 196, 198, 202, 205, 223, 227, 236, 260, 271, 272, 278, 292, 294, 302, 312, 316, 326, 333, 334, 334, 341, 360, 378, 384, 388, 404, 408, 417, 425, 429, 430, 443, 451, 455, 469, 486, 491, 497, 500, 502, 503, 522, 525, 526, 529, 533, 538, 552, 569, 571, 573, 575, 575, 582, 591, 615, 625, 626, 635, 638, 642, 657, 670, 677], "R": [86, 86, 88, 88, 108, 108, 115, 115, 132, 132, 156, 156, 158, 158, 164, 164, 184, 184, 188, 188, 191, 191, 210, 210, 240, 240, 244, 244, 254, 254, 282, 282, 294, 294, 313, 313, 332, 332, 342, 342, 360, 360, 370, 370, 393, 393, 413, 413, 423, 423, 443, 443, 457, 457, 478, 478, 488, 488, 496, 496, 512, 512, 527, 527, 530, 530, 554, 554, 566, 566, 571, 571, 588, 588, 600, 600, 613, 613, 638, 638, 654, 654, 681, 681], "M": [93, 107, 107, 108, 113, 113, 124, 136, 150, 152, 155, 155, 162, 162, 167, 167, 172, 187, 188, 188, 205, 205, 210, 216, 226, 246, 248, 248, 258, 273, 275, 275, 296, 296, 305, 312, 312, 326, 326, 355, 366, 366, 382, 395, 397, 402, 414, 414, 430, 430, 433, 444, 459, 472, 472, 477, 489, 493, 493, 506, 516, 516, 526, 526, 544, 550, 555, 555, 565, 568, 568, 570, 571, 584, 584, 599, 628, 637, 638, 638, 638, 643, 643, 662], "A": [107, 107, 113, 113, 121, 121, 124, 124, 141, 141, 148, 148, 166, 166, 168, 168, 169, 169, 191, 191, 211, 211, 212, 212, 250, 250, 252, 252, 256, 256, 271, 271, 292, 292, 311, 311, 318, 318, 333, 333, 370, 370, 385, 385, 401, 401, 416, 416, 430, 430, 445, 445, 464, 464, 476, 476, 487, 487, 500, 500, 513, 513, 535, 535, 537, 537, 551, 551, 559, 559, 581, 581, 585, 585, 596, 596, 605, 605, 632, 632, 651, 651, 666, 666]}, "dispersion_cm-1": {"(ζ, 0, 0)": {"ζ = 0": [0, 0, 0, 103, 115, 119, 120, 125, 125, 145, 152, 156, 158, 159, 164, 166, 166, 167, 175, 175, 187, 188, 191, 191, 212, 236, 238, 264, 272, 286, 289, 293, 294, 299, 304, 309, 318, 322, 333, 334, 355, 360, 363, 363, 396, 397, 397, 398, 429, 437, 449, 449, 451, 451, 461, 488, 489, 491, 502, 504, 506, 508, 514, 521, 531, 544, 544, 562, 565, 567, 576, 576, 589, 590, 608, 611, 614, 629, 635, 638, 645, 659, 659, 673], "ζ = 1/4*": [42, 52, 96, 105, 110, 117, 118, 129, 133, 143, 145, 155, 157, 159, 160, 164, 167, 167, 175, 183, 183, 191, 196, 201, 219, 242, 252, 257, 260, 278, 282, 292, 295, 302, 310, 313, 320, 324, 335, 339, 347, 352, 374, 374, 388, 399, 402, 406, 429, 437, 442, 447, 451, 453, 465, 485, 490, 497, 500, 501, 508, 514, 515, 520, 533, 541, 542, 557, 565, 569, 573, 578, 581, 586, 602, 612, 625, 627, 633, 638, 643, 657, 663, 676], "ζ = 1/2": [79, 83, 95, 99, 106, 119, 126, 129, 141, 143, 150, 152, 157, 160, 163, 165, 166, 173, 180, 180, 196, 198, 202, 205, 223, 227, 236, 260, 271, 272, 278, 292, 294, 302, 312, 316, 326, 333, 334, 334, 341, 360, 378, 384, 388, 404, 408, 417, 425, 429, 430, 443, 451, 455, 469, 486, 491, 497, 500, 502, 503, 522, 525, 526, 529, 533, 538, 552, 569, 571, 573, 575, 575, 582, 591, 615, 625, 626, 635, 638, 642, 657, 670, 677]}, "(ζ, ζ, 0)": {"ζ = 0": [0, 0, 0, 103, 115, 119, 120, 125, 125, 145, 152, 156, 158, 159, 164, 166, 166, 167, 175, 175, 187, 188, 191, 191, 212, 236, 238, 264, 272, 286, 289, 293, 294, 299, 304, 309, 318, 322, 333, 334, 355, 360, 363, 363, 396, 397, 397, 398, 429, 437, 449, 449, 451, 451, 461, 488, 489, 491, 502, 504, 506, 508, 514, 521, 531, 544, 544, 562, 565, 567, 576, 576, 589, 590, 608, 611, 614, 629, 635, 638, 645, 659, 659, 673], "ζ = 1/4*": [71, 75, 104, 112, 115, 118, 124, 131, 137, 142, 145, 151, 154, 157, 160, 166, 171, 174, 176, 183, 188, 193, 199, 210, 217, 253, 255, 260, 261, 263, 279, 283, 297, 299, 314, 319, 321, 323, 334, 338, 347, 366, 368, 382, 393, 393, 409, 410, 428, 443, 444, 446, 451, 454, 468, 486, 488, 492, 498, 501, 508, 511, 523, 526, 534, 537, 542, 562, 569, 569, 572, 573, 576, 582, 604, 607, 623, 626, 637, 641, 648, 649, 655, 672], "ζ = 1/2": [93, 107, 107, 108, 113, 113, 124, 136, 150, 152, 155, 155, 162, 162, 167, 167, 172, 187, 188, 188, 205, 205, 210, 216, 226, 246, 248, 248, 258, 273, 275, 275, 296, 296, 305, 312, 312, 326, 326, 355, 366, 366, 382, 395, 397, 402, 414, 414, 430, 430, 433, 444, 459, 472, 472, 477, 489, 493, 493, 506, 516, 516, 526, 526, 544, 550, 555, 555, 565, 568, 568, 570, 571, 584, 584, 599, 628, 637, 638, 638, 638, 643, 643, 662]}, "(0, 0, ζ)": {"ζ = 0": [0, 0, 0, 103, 115, 120, 121, 125, 125, 145, 153, 156, 156, 159, 165, 166, 166, 167, 175, 175, 187, 187, 191, 191, 227, 236, 236, 265, 272, 286, 289, 289, 293, 301, 304, 304, 318, 322, 333, 333, 355, 360, 360, 363, 397, 397, 398, 402, 430, 437, 437, 449, 449, 451, 451, 488, 488, 491, 502, 504, 504, 508, 521, 525, 531, 544, 544, 544, 567, 576, 576, 576, 582, 589, 590, 611, 611, 635, 635, 645, 645, 651, 659, 673], "ζ = 1/4*": [38, 38, 63, 96, 100, 118, 120, 128, 131, 143, 149, 156, 158, 160, 165, 166, 166, 168, 169, 170, 182, 188, 190, 193, 220, 225, 256, 261, 273, 281, 287, 291, 291, 297, 308, 316, 319, 324, 328, 335, 348, 356, 363, 376, 385, 396, 405, 407, 428, 430, 444, 447, 449, 452, 462, 480, 484, 496, 496, 503, 504, 512, 520, 522, 530, 533, 550, 554, 565, 573, 574, 577, 585, 594, 597, 606, 608, 625, 638, 642, 650, 656, 663, 674], "ζ = 1/2": [72, 72, 72, 72, 119, 119, 119, 119, 137, 137, 143, 143, 160, 160, 162, 162, 165, 165, 169, 169, 187, 187, 190, 190, 219, 219, 265, 265, 270, 270, 291, 291, 294, 294, 317, 317, 320, 320, 335, 335, 346, 346, 373, 373, 390, 390, 410, 410, 425, 425, 447, 447, 459, 459, 466, 466, 484, 484, 497, 497, 514, 514, 520, 520, 527, 527, 557, 557, 568, 568, 572, 572, 598, 598, 600, 600, 610, 610, 648, 648, 648, 648, 673, 673]}}, "density_of_states": {"bin_width_cm-1": 40, "percent_of_modes": [0, 1, 6, 9, 11, 4, 6, 6, 6, 5, 6, 6, 8, 6, 9, 5, 5, 0]}, "mean_frequency_cm-1": 368, "mean_frequency_by_element_cm-1": {"Zn": 185, "Co": 345, "O": 464}, "debye_temperature_of_the_mean_frequency_K": 705, "widest_gap_cm-1": 0, "zero_point_energy_meV_per_atom": 68.4, "vibrational_free_energy_meV_per_atom": {"50 K": 68, "100 K": 67, "200 K": 59, "298 K": 45, "600 K": -37, "1000 K": -200}, "vibrational_entropy_J_per_K_mol_atoms": {"50 K": 0.8, "100 K": 3.8, "200 K": 11.2, "298 K": 17.9, "600 K": 32.8, "1000 K": 44.9}, "isochoric_heat_capacity_J_per_K_mol_atoms": {"50 K": 2.2, "100 K": 6.9, "200 K": 14.6, "298 K": 18.9, "600 K": 23.1, "1000 K": 24.2}, "isochoric_specific_heat_at_298_K_J_per_g_K": 0.52, "mean_on_site_force_constant_N_per_m": {"Zn": 162, "Co": 498, "O": 221}, "rms_displacement_along_one_axis_at_298_K_Å": {"Zn": 0.075, "Co": 0.055, "O": 0.072}, "rms_displacement_along_one_axis_at_0_K_Å": {"Zn": 0.041, "Co": 0.033, "O": 0.052}, "rms_displacement_by_axis_at_298_K_Å": {"Zn": {"c": 0.077, "perpendicular to c": 0.075}, "Co": {"c": 0.054, "perpendicular to c": 0.056}, "O": {"c": 0.073, "perpendicular to c": 0.071}}}, "ground_state": {"method": "r²SCAN+U", "program": "dft", "energy_above_hull_meV_per_atom": 79, "magnetic_order": "antiferromagnetic"}, "notes_on_the_results": {"notes": ["The optical frequencies at Γ are without the shift of the longitudinal modes, which takes none above the highest.", "The zone's boundary is listed only where a wave doubles the cell. The softest mode there has 59% of its kinetic energy on Zn, 21% on O and 19% on Co, and moves the atoms mostly perpendicular to c. Zn moves furthest.", "The spectrum has no gap wider than 6 cm⁻¹.", "The forces are those of its calculated antiferromagnetic order at 0 K."]}, "run_times": {"this_property": ["r²SCAN+U single point, 101 runs (spin-polarised): from 47 s (28 atoms, 128 k-points) to 4.3 min (56 atoms, 64 k-points) on 16 vCPUs, summing to 4.4 h.", "PBEsol+U single point, 2 runs (28 atoms, 36 k-points, spin-polarised): 34 to 44 s each on 4 vCPUs (AMD EPYC).", "PBEsol+U single point, 2 runs (28 atoms, spin-polarised): 28 s (150 k-points) and 49 s (256 k-points) on 16 vCPUs (AMD EPYC).", "PBEsol+U search for the lowest filling of the orbitals (28 atoms, 8 k-points, spin-polarised, light settings): 1.8 min on 4 vCPUs (AMD EPYC).", "PBEsol+U relaxation (28 atoms, 64 k-points, spin-polarised, 5 steps): 40 s on 16 vCPUs (AMD EPYC).", "PBEsol+U single point with band energies, 2 runs (28 atoms, 150 k-points, spin-polarised): 29 s (bands at 11 k-points) and 52 s (bands at 108 k-points) on 16 vCPUs (AMD EPYC).", "PBEsol+U DFPT permittivity and Born charges with their ground state (28 atoms, 150 k-points, further k-points of its own for the field's response, spin-polarised): 12 min on 16 vCPUs (AMD EPYC).", "phonopy, phonon spectrum and thermal properties from given force constants (28 atoms): 5 s on 4 vCPUs (AMD EPYC).", "phonopy, phonon density of states from given force constants (28 atoms): 3 s on 4 vCPUs (AMD EPYC).", "phonopy, phonon dispersion from given force constants (28 atoms): 2 s on 4 vCPUs (AMD EPYC).", "Together these used 74 vCPU-hours."]}}